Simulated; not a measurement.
{"formula": "Cs2CdZn3F12", "space_group": "R-3m", "property": "plasma frequency and Fermi velocity", "method": {"name": "r²SCAN", "program": "The DFT code and BoltzTraP2 26.3.1", "known_error": "In our tests on 28 metals, its plasma frequencies missed the measured ones by 13% in the median and were mostly too high, most of all in the magnets Fe and FeSn, at 1.7 and 2.6 times the measured."}, "notes": ["BoltzTraP2 interpolated the bands from 580 irreducible k-points. The sums over the Fermi surface are at 300 K, without spin–orbit coupling. The plasma frequency is Drude's, unscreened. All electrons are taken to have one mean free path λ, which isn't calculated. Correlations that make electrons heavier are left out.", "These are the figures of the magnetic order that is given, and can change much with that order.", "The remaining notes are on the crystal's structure and ground state.", "Without a U, r²SCAN can turn an insulating oxide or halide with moments into a metal.", "r²SCAN can give a metal moments that are too large, or that the real one lacks, and can choose the wrong order."], "structure": {"cell": {"a": 7.411, "c": 18.218}, "sites": [["Cs", "6c", 0, 0, 0.3842], ["Cd", "3a", 0, 0, 0], ["Zn", "9d", 0.5, 0, 0.5], ["F", "18h", 0.1287, 0.8713, 0.1778], ["F", "18h", 0.147, 0.853, 0.9386]], "relaxed_in": "r²SCAN", "starting_structure": "a calculated one from the Alexandria database"}, "values": {"plasma_frequency_eV": 1.51, "rms_fermi_velocity_1e5_m_per_s": 2.47, "resistivity_times_mean_free_path_1e-16_ohm_m2": 57.7, "lowest_plasma_frequency_eV": 1.21, "highest_plasma_frequency_eV": 1.64, "resistivity_times_mean_free_path_along_best_axis_1e-16_ohm_m2": 52.5, "resistivity_times_mean_free_path_along_worst_axis_1e-16_ohm_m2": 72.2, "spin_polarisation_of_current_percent": -100}, "ground_state": {"method": "r²SCAN", "program": "dft", "energy_above_hull_meV_per_atom": 10, "magnetic_order": "ferromagnetic"}, "notes_on_the_results": {"notes": ["The plasma frequency is 1.64 eV in the ab plane and 1.21 along c, with a root mean square of 1.51.", "The resistivity times λ is 52.5 × 10⁻¹⁶ Ω m² in the ab plane and 72.2 along c, with a harmonic mean of 57.7.", "The mean plasma frequency is 0.06 eV for the majority spin and 1.51 eV for the minority spin, which add in squares. In these sums the two spins have 0.00 and 0.23 states per eV and atom. With one relaxation time, the current's spin polarisation is 100%, in favour of the minority spin.", "The remaining notes are on the crystal's structure and ground state.", "The ground state's Fermi level lies about 0.6 eV below a gap of about 5.0 eV, with 2 holes between them for every 18 atoms."]}, "run_times": {"this_property": ["r²SCAN single point with band energies, 8 runs (18 atoms, 400 k-points, spin-polarised): from 38 s (bands at 40 k-points) to 1.9 min (bands at 320 k-points) on 16 vCPUs, summing to 8.9 min.", "BoltzTraP2, band interpolation and Boltzmann transport, 4 runs (18 atoms, 8 bands): from 3 s (85 irreducible k-points) to 5 s (580 irreducible k-points) on 4 vCPUs (AMD EPYC), summing to 16 s.", "Together these used 2.4 vCPU-hours."]}}